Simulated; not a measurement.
{"formula": "La3TiAs5", "space_group": "P6_3/mcm", "property": "Seebeck coefficient against doping and temperature", "of": {"carriers": "holes"}, "method": {"name": "Boltzmann equation at a constant relaxation time, on r²SCAN's bands with spin–orbit coupling", "program": "The DFT code and BoltzTraP2 26.3.1", "known_error": "In our tests on six undoped semimetals at 300 K, it had the wrong sign in four, and missed the measured coefficients by 9 to 177 μV/K. In later tests with the DFT code on ScAs and WSi₂, whose bands overlap by over 1 eV, it had the right signs, and missed their small coefficients by up to 7 μV/K. Our only test on a doped crystal whose bands overlap by over 0.1 eV in r²SCAN was Cu₃SbSe₄, which is really a semiconductor, and there it missed measured coefficients by up to 340 μV/K."}, "notes": ["Each mass is that of one parabolic band with as many holes and the same conductivity or Seebeck coefficient. Those are of the holes alone, and count the undoped crystal's own among them.", "The values without an axis are for grains of all orientations side by side.", "While one sign of carrier conducts, the coefficient depends on how the relaxation time changes with energy, and not on its length. The second set of values has scattering in proportion to the density of states, which in doped crystals missed measurements by more, nearly always falling short, and sometimes had the wrong sign. Among undoped semimetals it had the measured sign in CoSi, NbP, NbAs, TaAs and ScAs, but on r²SCAN's bands not in Fe₂VAl.", "Doping only moves the Fermi level in the static crystal's bands, which is crude at 10²¹ per cm³. Phonon drag and polarons are left out, and whether the crystal can be so doped or so heated isn't calculated."], "caution": "Some of these results are doubtful; see the notes after them.", "structure": {"cell": {"a": 9.021, "c": 5.969}, "sites": [["La", "6g", 0.3802, 0, 0.25], ["Ti", "2b", 0, 0, 0], ["As", "4d", "1/3", "2/3", 0], ["As", "6g", 0.7593, 0, 0.25]], "relaxed_in": "r²SCAN", "starting_structure": "a calculated one from the Open Quantum Materials Database"}, "values": {"net_doping_per_cm3": [1e+18, 1e+19, 1e+20, 1e+21], "seebeck_coefficient_microvolt_per_K": {"300 K": [14, 14, 14, 9], "600 K": [22, 22, 22, 16], "900 K": [27, 27, 26, 21]}, "seebeck_coefficient_with_scattering_by_density_of_states_microvolt_per_K": {"300 K": [5, 5, 5, 10], "600 K": [26, 25, 24, 18], "900 K": [34, 34, 33, 22]}, "seebeck_coefficient_by_axis_microvolt_per_K": {"a": {"300 K": [29, 29, 27, 19], "600 K": [49, 49, 48, 34], "900 K": [56, 56, 55, 42]}, "c": {"300 K": [11, 11, 11, 7], "600 K": [16, 16, 16, 11], "900 K": [20, 20, 20, 15]}}, "conductivity_over_relaxation_time_1e18_per_ohm_m_s": {"300 K": [200, 200, 210, 240], "600 K": [200, 200, 210, 230], "900 K": [200, 200, 210, 230]}, "conductivity_over_relaxation_time_by_axis_1e18_per_ohm_m_s": {"a": {"300 K": [54, 54, 56, 72], "600 K": [54, 54, 56, 71], "900 K": [55, 56, 57, 70]}, "c": {"300 K": [500, 500, 510, 560], "600 K": [500, 500, 510, 550], "900 K": [500, 500, 510, 540]}}, "undoped_seebeck_coefficient_microvolt_per_K": {"300 K": 14, "600 K": 22, "900 K": 27}, "undoped_seebeck_coefficient_with_scattering_by_density_of_states_microvolt_per_K": {"300 K": 5, "600 K": 26, "900 K": 34}, "undoped_seebeck_coefficient_by_axis_microvolt_per_K": {"a": {"300 K": 29, "600 K": 49, "900 K": 56}, "c": {"300 K": 11, "600 K": 16, "900 K": 20}}, "undoped_conductivity_over_relaxation_time_1e18_per_ohm_m_s": {"300 K": 200, "600 K": 200, "900 K": 200}, "undoped_conductivity_over_relaxation_time_by_axis_1e18_per_ohm_m_s": {"a": {"300 K": 54, "600 K": 54, "900 K": 55}, "c": {"300 K": 500, "600 K": 500, "900 K": 500}}, "undoped_carriers_of_each_sign_per_cm3": {"300 K": 1.7e+21, "600 K": 1.7e+21, "900 K": 1.8e+21}, "fermi_level_below_the_valence_band_top_eV": {"300 K": [0.41, 0.42, 0.42, 0.51], "600 K": [0.42, 0.42, 0.42, 0.51], "900 K": [0.42, 0.42, 0.43, 0.51]}, "conductivity_mass_in_electron_masses": {"300 K": [0.91, 0.91, 0.89, 0.88], "600 K": [0.93, 0.93, 0.92, 0.91], "900 K": [0.95, 0.95, 0.94, 0.95]}, "seebeck_mass_in_electron_masses": {"300 K": [2.0, 2.0, 1.9, 1.2], "600 K": [1.7, 1.7, 1.7, 1.2], "900 K": [1.5, 1.5, 1.4, 1.2]}, "highest_power_factor_over_relaxation_time_1e10_W_per_m_K2_s": {"300 K": 4.3, "600 K": 10, "900 K": 15}, "doping_at_that_power_factor_per_cm3": {"300 K": 7e+19, "600 K": 1e+17, "900 K": 1e+17}, "seebeck_coefficient_at_that_power_factor_microvolt_per_K": {"300 K": 14, "600 K": 22, "900 K": 27}, "overlap_of_these_bands_eV": 1.02}, "ground_state": {"method": "r²SCAN", "program": "dft", "energy_above_hull_meV_per_atom": 23, "magnetic_order": "none"}, "notes_on_the_results": {"notes": ["The undoped crystal's own electrons and holes change the coefficient by 10 μV/K or more up to 10²¹ per cm³ at 300 K, up to 10²¹ at 600 K and up to 10²¹ at 900 K, and the second set's often at heavier doping and lower temperature too. Those values hang on the overlap, and on giving electrons and holes the same relaxation time. r²SCAN can close a real gap. HSE06 gives these bands no gap.", "The bands have an overlap of 1.02 eV, against an overlap of 1.13 eV without spin–orbit coupling. A narrow gap or an overlap can change much with the method, and these results with it. r²SCAN puts empty f bands too low and filled ones too high, so these results would be unreliable if the narrow f bands of La lay near a band edge, which this calculation doesn't tell.", "Within 0.3 eV of their top, the valence bands have maxima at Γ (one valley).", "BoltzTraP2 interpolated the bands from 568 k-points that symmetry leaves distinct, and misses further points in and around the overlap by about 4 meV.", "If the real crystal has a gap, even HSE06 may leave it too narrow or closed, since the structure was relaxed without one, which can move the bonds that set it.", "The undoped values hang on the overlap, and the coefficient above all on the assumption that electrons and holes have the same relaxation time.", "The highest power factor is sought among the dopings of 10¹⁷ to 10²¹ per cm³ that give the coefficient the carriers' own sign, and leave the Fermi level within 0.5 eV of the overlap. At 600 and 900 K it is still rising at one of those limits. At 300, 600 and 900 K its coefficient is under 100 μV/K in size, so the carriers' own conduction of heat would leave a poor thermoelectric."]}, "run_times": {"this_property": ["r²SCAN+SOC single point with band energies, 6 runs (18 atoms, 175 k-points): from 56 s (bands at 16 k-points) to 2.8 min (bands at 121 k-points) on 16 vCPUs (AMD EPYC), summing to 13 min.", "BoltzTraP2, band interpolation and Boltzmann transport (18 atoms, 22 bands, 568 irreducible k-points): 15 s on 4 vCPUs (AMD EPYC).", "BoltzTraP2, band interpolation and search for valleys (18 atoms, 22 bands, 568 irreducible k-points): 9 s on 4 vCPUs (AMD EPYC).", "Together these used 3.5 vCPU-hours."]}}